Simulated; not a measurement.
{"formula": "Y3Fe5O12", "space_group": "Ia-3d", "property": "relaxed structure and ground state", "method": {"name": "r²SCAN+D3", "program": "dft", "in_general": "The crystal is relaxed with density functional theory in a plane-wave PAW code, using r²SCAN+D3, with spin. That is r²SCAN, a meta-GGA functional, with the D3(BJ) correction for dispersion forces. DFT starts from a learned potential's guess (PET-MAD or PET-OMat) where that lies near the starting structure, and from the starting structure too where the guess goes far. A few collinear magnetic orders are tried wherever a moment survives, and the relaxation keeps the starting symmetry unless such an order lowers it. All this is at 0 K, for perfectly ordered crystals, without zero-point energy, spin–orbit coupling or a Hubbard U. D3 adds an attraction between pairs of atoms, whose strength goes by their elements and their numbers of neighbours. It is used with Becke–Johnson damping and without its three-body term. D4 has one, but its pair terms differ too, since they depend on charges and have other fitted numbers. In the binding between layers, chains or molecules, that difference outweighed the triples in about half of 38 crystals that we compared. For some elements the pairs' strength can change abruptly with the number of neighbours, which put steps of up to 75 meV per atom in the energies of their measured crystals as we scaled the cells. Such steps turned up with Cr, Mn, Fe, Co, Ni, Ge, Mo, Tc, Ru, Pd, In, Sn, W, Re, Tl and Pb, though seldom with some of them."}, "notes": ["The dispersion term of r²SCAN+D3 can change abruptly with an atom's number of neighbours. As we scaled measured crystals' cells, this put steps of up to 43 meV per atom in the energies of some with Fe. We didn't check this crystal or its elements' references for such a step. One could make its cell and energy wrong."], "structure": {"cell": {"a": 12.323}, "sites": [["Y", "24c", 0.125, 0, 0.25], ["Fe", "16a", 0, 0, 0], ["Fe", "24d", 0.375, 0, 0.25], ["O", "96h", 0.0273, 0.0569, 0.6504]], "relaxed_in": "r²SCAN+D3", "starting_structure": "a measured one from the Crystallography Open Database", "before_relaxation": {"space_group": "Ia-3d", "cell": {"a": 12.375}, "sites": [["Y", "24c", 0.125, 0, 0.25], ["Fe", "16a", 0, 0, 0], ["Fe", "24d", 0.375, 0, 0.25], ["O", "96h", 0.0269, 0.057, 0.6501]]}}, "values": {"volume_Å3_per_atom": 11.69, "density_g_per_cm3": 5.24, "formation_energy_eV_per_atom": -2.572, "band_gap_eV": 1.5, "least_direct_gap_eV": 1.63, "magnetic_order": "ferrimagnetic", "net_spin_moment_μB_per_formula_unit": 5.0, "largest_atomic_spin_moment_μB": 3.82}, "measured": ["Measured at an unlisted temperature: a = 12.375 Å (Nakatsuka et al., Acta Crystallographica B, 1995; COD 2101364). The relaxed volume is 1.3% smaller. In the measured cell, the relaxed fractional coordinates put every atom within 0.01 Å of its measured place."], "notes_on_the_results": {"notes": ["Relaxed Y₃Fe₅O₁₂: space group Ia-3d, 80 atoms in the primitive cell, 11.69 Å³ per atom, 5.24 g/cm³", "Neighbours: Y has 8 O (4 at 2.35 and 4 at 2.42 Å). Fe1 has 6 O at 2.01 Å [FeO₆ octahedron, angles 84 to 96°]. Fe2 has 4 O at 1.86 Å [FeO₄ tetrahedron, angles 99 to 115°]. O has 2 Fe at 1.86 and 2.01 Å (126° apart) and 2 Y at 2.35 and 2.42 Å. The shortest Y–Fe distance is 3.08 Å, Fe–Fe 3.44 Å and Y–Y 3.77 Å.", "Formation energy: −2.572 eV per atom, from hcp Y (space group P6_3/mmc, ferromagnetic in r²SCAN+D3, unlike the real metal; the moments lower it by about 40 meV per atom), ferromagnetic bcc Fe (space group Im-3m) and O₂ molecules.", "Magnetism: ferrimagnetic, with a net moment of 5.00 μB per formula unit (μ₀M = 0.249 T). Spins are opposed in all of the Fe1–Fe2 pairs at 3.44 Å and in none of the Fe2–Fe2 pairs at 3.77 Å. The moments within atomic spheres, whose radii are about 0.4 of each atom's shortest bond and so grow with it, are Fe1 −3.82, Fe2 3.56, O 0.08 μB.", "This is the lowest state found from 79 collinear starts. On the structure relaxed from parallel spins, rougher runs with fewer k-points give the states these energies in meV per Fe, by the share of pairs that are opposed: this order (all of Fe1–Fe2 at 3.46 Å, none of Fe2–Fe2 at 3.79 Å and none of Fe1–Fe1 at 5.36 Å), −271; 5/6 of Fe1–Fe2 at 3.46 Å, 1/4 of Fe2–Fe2 at 3.79 Å and 1/4 of Fe1–Fe1 at 5.36 Å, −237; 3/4 of Fe1–Fe2 at 3.46 Å, half of Fe2–Fe2 at 3.79 Å and 5/8 of Fe1–Fe1 at 5.36 Å, −222; parallel, 0. With each relaxed and with the full k-points, this state lies 285 meV per Fe below parallel spins. The list leaves out further states, from −220 up.", "Band gap (r²SCAN+D3): 1.50 eV, from the top of the valence bands at Γ in the majority spin to the bottom of the conduction bands at Γ in the other. The least direct gap within one spin is 1.63 eV, at Γ."]}, "run_times": {"this_calculation": ["The learned potential PET-OMat, first guess at the structure, which DFT may not use (80 atoms): 10 s on 4 vCPUs (Intel Xeon).", "r²SCAN+D3 single point, 83 runs: from 11 s (80 atoms, 3×3×3 k-mesh, light settings) to 10 min (160 atoms, 8 k-points, spin-polarised, light settings) on 16 vCPUs, summing to 3.4 h.", "r²SCAN+D3 relaxation, 2 runs (80 atoms, 3×3×3 k-mesh, spin-polarised): 3.5 min (4 steps) and 6.8 min (6 steps) on 16 vCPUs (Intel Xeon).", "r²SCAN+D3 single point with band energies, 3 runs (80 atoms, 4×4×4 k-mesh, spin-polarised): from 1.9 min (bands at 8 k-points) to 2.2 min (bands at 2 k-points) on 16 vCPUs (AMD EPYC), summing to 6.1 min.", "s-dftd3, D3 dispersion energies at several volumes (80 atoms): 1 s on 4 vCPUs (AMD EPYC).", "Together these used 59 vCPU-hours."]}}